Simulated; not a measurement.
{"formula": "Sc3Ir", "space_group": "Immm", "property": "plasma frequency and Fermi velocity", "method": {"name": "r²SCAN", "program": "The DFT code and BoltzTraP2 26.3.1", "known_error": "In our tests on 28 metals, its plasma frequencies missed the measured ones by 13% in the median and were mostly too high, most of all in the magnets Fe and FeSn, at 1.7 and 2.6 times the measured."}, "notes": ["BoltzTraP2 interpolated the bands from 408 irreducible k-points. The sums over the Fermi surface are at 300 K, without spin–orbit coupling. The plasma frequency is Drude's, unscreened. All electrons are taken to have one mean free path λ, which isn't calculated. Correlations that make electrons heavier are left out."], "caution": "The crystal's structure or ground state is in some doubt; see the notes after the results.", "structure": {"cell": {"a": 3.391, "b": 4.816, "c": 9.954}, "sites": [["Sc", "2a", 0, 0, 0], ["Sc", "4j", 0.5, 0, 0.2942], ["Ir", "2c", 0.5, 0.5, 0]], "relaxed_in": "r²SCAN", "starting_structure": "a calculated one from the Alexandria database"}, "values": {"plasma_frequency_eV": 4.17, "rms_fermi_velocity_1e5_m_per_s": 4.02, "resistivity_times_mean_free_path_1e-16_ohm_m2": 12.0, "lowest_plasma_frequency_eV": 3.84, "highest_plasma_frequency_eV": 4.74, "resistivity_times_mean_free_path_along_best_axis_1e-16_ohm_m2": 10.0, "resistivity_times_mean_free_path_along_worst_axis_1e-16_ohm_m2": 15.7}, "ground_state": {"method": "r²SCAN", "program": "dft", "energy_above_hull_meV_per_atom": 94, "magnetic_order": "none"}, "notes_on_the_results": {"notes": ["The plasma frequency is 4.74 eV along a, 3.87 along b and 3.84 along c, with a root mean square of 4.17. On their own k-mesh, these sums have 0.84 states per eV and atom at the Fermi level.", "The resistivity times λ is 10.0 × 10⁻¹⁶ Ω m² along a, 11.5 along b and 15.7 along c, with a harmonic mean of 12.0.", "The remaining notes are on the crystal's structure and ground state.", "Another structure of this formula, one built by analogy with a form of Lu₃Ir, in space group Pnma, lies 58 meV per atom below the crystal."]}, "run_times": {"this_property": ["r²SCAN single point with band energies, 3 runs (4 atoms, 540 k-points): from 13 s (bands at 159 k-points) to 20 s (bands at 320 k-points) on 4 vCPUs (Intel Xeon), summing to 49 s.", "BoltzTraP2, band interpolation and Boltzmann transport, 2 runs (4 atoms, 4 bands): 7 s (408 irreducible k-points) and 8 s (159 irreducible k-points) on 4 vCPUs (AMD EPYC).", "Together these used 4.3 vCPU-minutes."]}}